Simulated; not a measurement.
{"material": "amorphous Si₅₀B₄₅Li₅ oxide", "nominal_atomic_percent": {"B": 16.67, "Li": 1.85, "O": 62.96, "Si": 18.52}, "how_its_cells_were_made": "The learned potential PET-MAD-S 1.6 cooled 6 melts of about 98 atoms (starting temperature 4300 to 4500 K) at 120 K/ps, with its pressure corrected to DFT's, to 45% of their starting temperature, and then to 300 K in a few ps. VASP, in r²SCAN+rVV10 without spin, then relaxed each glass's atoms and volume at 0 K. Springs kept the hot anions from pairing. So fast a quench leaves more disorder than a real glass has, and the composition may really crystallise or unmix.", "cell": "Number 6 of 6. One cell's values scatter about the glass's.", "atoms_in_the_cell": {"B": 16, "Li": 2, "O": 61, "Si": 18}, "structure": {"method": "A learned potential's quench, last relaxed in r²SCAN+rVV10 by our DFT code.", "cubic_cell_side_angstrom": 10.8, "positions_angstrom": {"B": [[5.79, 0.48, 9.4], [7.07, 4.66, 4.02], [9.07, 7.48, 1.66], [3.33, 0.42, 2.14], [6.04, 5.58, 10.24], [9.55, 4.05, 8.76], [10.35, 8.62, 3.14], [9.25, 7.18, 5.11], [7.86, 5.81, 8.57], [5.35, 9.7, 7.45], [10.71, 10.6, 4.55], [3.24, 2.47, 0.86], [7.01, 1.03, 0.59], [5.36, 10.61, 3.39], [1.44, 1.92, 4.75], [3.73, 2.61, 5.85]], "Li": [[5.93, 9.1, 10.31], [0.44, 6.82, 0.31]], "O": [[3.82, 1.64, 1.78], [6.54, 3.49, 3.58], [9.12, 6.22, 1.12], [2.05, 2.16, 0.27], [1.4, 5.48, 4.85], [2.74, 2.06, 5.09], [6.72, 3.35, 6.98], [4.37, 0.83, 9.39], [5.69, 6.87, 3.05], [8.06, 5.27, 3.31], [6.61, 5.19, 5.19], [10.76, 4.01, 9.39], [3.74, 3.73, 0.66], [2.85, 4.8, 8.87], [6.59, 1.58, 8.94], [4.51, 3.6, 5.36], [3.27, 7.28, 8.09], [2.04, 0.86, 8.15], [9.97, 7.72, 4.08], [6.24, 0.1, 10.75], [8.41, 1.66, 3.07], [2.22, 4.35, 2.6], [5.84, 1.0, 3.86], [8.98, 3.54, 1.34], [1.47, 5.19, 0.14], [4.95, 6.19, 9.69], [7.96, 8.11, 2.07], [0.91, 4.99, 7.38], [6.42, 1.9, 1.47], [5.98, 10.0, 8.64], [0.92, 6.75, 9.18], [4.1, 10.4, 2.93], [5.94, 8.74, 6.65], [1.47, 9.2, 8.58], [7.41, 6.96, 7.98], [0.01, 9.86, 3.39], [10.56, 4.98, 2.88], [6.06, 5.51, 0.81], [5.53, 8.12, 1.07], [8.45, 9.29, 7.4], [9.07, 5.28, 8.31], [8.11, 1.1, 6.84], [0.89, 0.68, 4.82], [3.51, 6.26, 1.43], [9.67, 10.37, 5.39], [6.26, 9.57, 3.35], [1.1, 7.49, 6.6], [10.7, 1.49, 1.65], [8.83, 2.91, 8.56], [9.81, 6.16, 5.81], [8.01, 7.67, 5.41], [10.36, 0.16, 7.89], [0.7, 2.97, 4.28], [4.94, 5.34, 7.24], [4.0, 2.18, 7.11], [7.12, 5.18, 9.55], [4.21, 10.36, 7.08], [0.58, 0.12, 10.29], [10.28, 8.15, 1.81], [2.1, 10.79, 1.71], [8.39, 1.05, 0.49]], "Si": [[1.13, 0.92, 0.77], [7.54, 2.25, 7.85], [9.16, 1.94, 1.63], [9.14, 10.65, 6.89], [5.07, 6.57, 1.55], [6.41, 8.24, 2.5], [3.64, 0.85, 7.96], [1.21, 5.07, 9.1], [3.98, 5.86, 8.42], [1.04, 4.44, 3.68], [9.14, 4.92, 2.15], [1.69, 7.71, 8.09], [6.8, 2.02, 3.04], [0.89, 10.7, 8.72], [7.44, 8.14, 6.86], [5.68, 4.33, 6.23], [0.6, 5.99, 6.17], [2.68, 4.87, 1.13]]}}, "density": {"method": "The volume that VASP's r²SCAN+rVV10 gave after the learned potential's quench.", "known_error": "It was 4% from the measured density (root mean square) in 45 oxide glasses and dense films.", "g_per_cm3": 2.2}, "thermal_conductivity": {"method": "Calculated by the harmonic theory of Allen and Feldman, in r²SCAN+rVV10 without spin, by our plane-wave PAW DFT code. That relaxed the cell's atoms again at its volume, to 0.003 eV/Å, and found its force constants by perturbation theory, at 500 eV and Γ. They were interpolated to 4×4×4 wavevectors, with the long-ranged forces of the Born charges. A mode's diffusivity sums its couplings to the others by the heat flux, and we gave that sum's delta function a Gaussian's standard deviation of 1.8 meV, which is four spacings of the lower half of the modes. The modes have Bose–Einstein statistics, and the structure is frozen at every temperature. Anharmonicity, the long free paths of sound waves, any electrons' heat and a film's interfaces are left out.", "known_error": "It usually reads low, and it failed its check on films. For about 55 bulk oxide glasses at room temperature, it gave a median 0.8 of the measured value, and 0.65 to 1.1 for eight in ten. About a quarter of those were measured as diffusivities, which we multiplied by our own heat capacities. For 19 oxide and nitride films the median was 0.8 too, but that range was 0.5 to 1.6, and it predicted the changes between one laboratory's films no better than assuming none. In–Zn and In–Ga–Zn oxides read 0.45 to 0.75, and no oxide of Hf or Zr could be checked. Other temperatures are nearly unchecked, and the cold values can be much lower still, as Si₃N₄'s was at 100 K.", "at_300_k_w_per_m_k": 0.74, "along_x_y_and_z_at_300_k_w_per_m_k": [0.914, 0.742, 0.563], "by_temperature_w_per_m_k": {"100 K": 0.364, "150 K": 0.499, "200 K": 0.6, "250 K": 0.678, "300 K": 0.74, "400 K": 0.83, "500 K": 0.892, "600 K": 0.934}}, "dielectric_response": {"method": "Perturbation theory in r²SCAN+rVV10 by our DFT code, on a shifted 2×2×2 mesh, with the ions' part from the harmonic modes at Γ. One soft mode can dominate that part in a cell.", "known_error": "These weren't themselves checked against measurements. In 356 oxide cells both constants were a median 2% above those of a method in VASP, whose static constant erred by about 25% against measured oxides. That one was 1.6 to 1.8 times too high for five of nine films with much La or Zr, and only 0.4 to 0.6 of the four highest measured constants, those of Nb₂O₅, SrTa₂O₆, LaLuO₃ and a bismuth borate.", "electronic_dielectric_constant": 2.23, "static_dielectric_constant": 4.09, "mean_born_charges_e": {"B": 2.25, "Li": 1.08, "O": -1.58, "Si": 3.23}}, "run_times": ["r²SCAN+rVV10 relaxation, perturbation theory with a field and Allen–Feldman sums in our DFT code (97 atoms): 311 s on 16 vCPUs (AMD EPYC)."]}